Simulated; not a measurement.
{"formula": "RuAsS", "space_group": "P2_1/c", "property": "Mössbauer parameters", "of": {"nucleus": "99Ru"}, "method": {"name": "r²SCAN", "program": "dft", "known_error": "In our tests its isomer shifts missed 11 measured ones by 0.06 mm/s on average, of a range of 1.9."}, "notes": ["The parameters are for atoms at rest. Velocities are for the γ ray of 89.4 keV. The coupling is eQVzz, for the excited level's tabulated quadrupole moment Q of +231 mb (Stone, IAEA, INDC(NDS)-0833, 2021).", "The isomer shift is against Ru metal, from the density at the nucleus by a straight line that is fitted to the measured shifts of 11 sites. Four of those are complex ions, which we calculated in salts of our own choice. We haven't compared this nucleus's calculated couplings with measured ones."], "values": {"sites": {"Ru": {"isomer_shift_mm_per_s": -0.38, "quadrupole_coupling_mm_per_s": -0.67, "Vzz_1e21_V_per_m2": -8.61, "asymmetry": 0.1, "Vzz_axis": "along its bonds to As and S"}}}, "structure": {"cell": {"a": 5.924, "b": 5.91, "c": 5.97, "beta": 111.15}, "sites": [["Ru", "4e", 0.216, 0.0052, 0.2036], ["As", "4e", 0.35, 0.6259, 0.1283], ["S", "4e", 0.1573, 0.126, 0.815]], "relaxed_in": "r²SCAN", "starting_structure": "a calculated one from the Materials Project"}, "ground_state": {"method": "r²SCAN", "program": "dft", "energy_above_hull_meV_per_atom": 0, "magnetic_order": "none"}, "notes_on_the_results": {"notes": ["By Löwdin's projections, Ru's d orbitals hold 7.34 electrons, and dxy + dx²−y² − (dxz + dyz)/2 − dz² is −0.26, with z along the axis of Vzz. These counts move charge from anions to cations, so they compare only between sites with like neighbours, and to about 0.03 electron. A positive imbalance makes Vzz more positive, but uneven p orbitals, which aren't counted, often outweigh it.", "The remaining notes are on the crystal's structure and ground state.", "At its size, the gap in r²SCAN is typically 20 to 40% too narrow, by our tests, and can be under half the real one."]}, "run_times": {"this_property": ["r²SCAN single point with electric field gradients (12 atoms, 192 k-points): 14 s on 4 vCPUs (AMD EPYC).", "r²SCAN single point (12 atoms, 192 k-points): 23 s on 4 vCPUs (AMD EPYC).", "Together these used 2.5 vCPU-minutes."]}}